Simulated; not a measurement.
{"formula": "BiInIrO6", "space_group": "P-31c", "property": "Bader charges", "method": {"name": "r²SCAN, with Bader's analysis of the density", "program": "our DFT code", "known_error": "In our tests on over 100 crystals, our DFT code's and VASP's mean charges of an element differed by 0.01 e in the median, and by about 0.3 e at most, in perchlorates, where our DFT code's match a calculation with all the electrons."}, "notes": ["A Bader charge is not an oxidation state: in a salt it's usually smaller, and in an alloy it also counts how the atoms share the space.", "Our own script averages the atoms' charges, and gives any maximum of the density on a bond between two like atoms of a non-metal or metalloid to those atoms.", "Electrons between the atoms, as in an electride, count as an atom's unless the density has a maximum there.", "The values leave out spin–orbit coupling.", "The remaining notes are on the crystal's structure and ground state.", "Without a U, r²SCAN can turn an insulating oxide or halide with moments into a metal.", "The magnetic orders were compared without spin–orbit coupling, which is strong on Ir, and can change which is lowest.", "r²SCAN can give a metal moments that are too large, or that the real one lacks, and can choose the wrong order."], "caution": "The crystal's structure or ground state is in some doubt; see the notes after the results.", "structure": {"cell": {"a": 5.416, "c": 9.487}, "sites": [["Bi", "2b", 0, 0, 0], ["In", "2c", "1/3", "2/3", 0.25], ["Ir", "2d", "2/3", "1/3", 0.25], ["O", "12i", 0.0308, 0.3784, 0.6357]], "relaxed_in": "r²SCAN", "starting_structure": "a calculated one from the Alexandria database"}, "values": {"mean_charges_e": {"Bi": 2.11, "In": 1.98, "Ir": 2.25, "O": -1.06}, "mean_basin_volumes_Å3": {"Bi": 17.8, "In": 11.8, "Ir": 10.7, "O": 13.4}}, "ground_state": {"method": "r²SCAN", "program": "our DFT code", "energy_above_hull_meV_per_atom": 60, "magnetic_order": "antiferromagnetic"}, "notes_on_the_results": {"notes": ["The remaining notes are on the crystal's structure and ground state.", "A non-collinear magnetic order, of which none was calculated, is likely to be lower.", "Spin–orbit coupling takes the ground state's density of states at the Fermi level from 0.04 to 0.10 per eV per atom."]}, "run_times": {"this_property": ["Our DFT code, r²SCAN single point with Bader charges (36 atoms, 180 k-points, spin-polarised): 1.9 min on 16 vCPUs (AMD EPYC)."]}}